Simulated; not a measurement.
{"formula": "YBi2NiO6", "space_group": "R3", "property": "electronic permittivity and Born charges", "method": {"name": "HSE06 perturbation theory, with the ions held, on the structure from r²SCAN+U (U = 2.4 eV on Ni), in its magnetic order", "program": "dft", "known_error": "In our tests of HSE06 on 15 magnetic insulators, beside four in which it gave no value or didn't finish, the electronic permittivity was typically 6% from the measured one, and no crystal's mean error was much over 10%, except in two compounds of Eu, whose values were 20 and 51% too high."}, "notes": ["The indices and the reflectance, at normal incidence, hold well below the gap and above the vibrations, and the polarisability is by Clausius and Mossotti's relation. A single permittivity is a mean over directions, and the single index and the reflectance follow from the mean electronic permittivity. The principal indices are listed lowest first, and the birefringence is their spread.", "Tensors have x along a and y in the plane of a and b, and a Born tensor is that of the atom at its site's listed position, with a row for each direction of the field. An element's sites are numbered in the structure's order.", "The structure's stability wasn't tested in HSE06.", "The values leave out spin–orbit coupling.", "The remaining notes are on the crystal's structure and ground state.", "In our tests on oxides of divalent Mn or Ni, the gap in r²SCAN with a U was mostly too narrow, by up to 1.8 eV.", "r²SCAN+U can choose the wrong magnetic order, or give one to a crystal that really has none."], "caution": "Some of these results are doubtful; see the notes after them.", "structure": {"cell": {"a": 5.719, "c": 14.776}, "sites": [["Y", "3a", 0, 0, 0], ["Bi", "3a", 0, 0, 0.2144], ["Bi", "3a", 0, 0, 0.7256], ["Ni", "3a", 0, 0, 0.5113], ["O", "9b", 0.0155, 0.726, 0.6058], ["O", "9b", 0.0207, 0.4038, 0.778]], "relaxed_in": "r²SCAN+U (U = 2.4 eV on Ni)", "starting_structure": "a calculated one from the Alexandria database"}, "values": {"electronic_permittivity": 6.46, "refractive_index": 2.54, "principal_refractive_indices": [2.474, 2.575, 2.575], "birefringence": 0.101, "reflectance_below_the_gap": 0.189, "electronic_polarisability_Å3_per_formula_unit": 21.5, "electronic_permittivity_tensor": [[6.63, 0, 0], [0, 6.63, 0], [0, 0, 6.12]], "born_charges_e": [{"site": "Y", "mean": 3.88, "tensor": [[3.8, -0.73, 0], [0.73, 3.8, 0], [0, 0, 4.04]]}, {"site": "Bi1", "mean": 4.88, "tensor": [[4.9, -0.82, 0], [0.82, 4.9, 0], [0, 0, 4.85]]}, {"site": "Bi2", "mean": 5.04, "tensor": [[5.22, 1.07, 0], [-1.07, 5.22, 0], [0, 0, 4.69]]}, {"site": "Ni", "mean": 1.91, "tensor": [[1.85, 0.26, 0], [-0.26, 1.85, 0], [0, 0, 2.02]]}, {"site": "O1", "mean": -2.67, "tensor": [[-2.58, 0.12, -0.49], [0.11, -2.79, -1.16], [-0.56, -0.93, -2.63]]}, {"site": "O2", "mean": -2.57, "tensor": [[-1.95, 0.06, 0.41], [-0.08, -3.2, -0.72], [0.59, -0.89, -2.57]]}]}, "ground_state": {"method": "r²SCAN+U", "program": "dft", "energy_above_hull_meV_per_atom": 143, "magnetic_order": "antiferromagnetic", "kind_of_order_is_decided_in_this_method": false}, "notes_on_the_results": {"notes": ["Where the gap without exact exchange is narrow or closed, as it is here, HSE06's electronic permittivity can be far off. In our test on PbS, as HSE06 relaxed it, it was 24% too low.", "The remaining notes are on the crystal's structure and ground state.", "The magnetic order is undecided, since the lowest states are too close to rank with confidence.", "The gap depends on the order: in r²SCAN+U and on the same k-points, another state, with a net moment of 3.0 μB per formula unit, has a gap that is 0.06 eV narrower."]}, "run_times": {"this_property": ["HSE06 single point (20 atoms, 32 k-points, spin-polarised): 4.6 min on 16 vCPUs (Intel Xeon).", "HSE06 DFPT permittivity and Born charges with their ground state (20 atoms, 32 k-points, further k-points of its own for the field's response, spin-polarised): 9.4 min on 32 vCPUs (Intel Xeon).", "Together these used 6.3 vCPU-hours."]}}